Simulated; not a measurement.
{"formula": "Al8C3N4", "space_group": "R-3m", "property": "thermal expansion", "method": {"name": "the quasi-harmonic approximation to first order (Grüneisen's relation), by finite displacements in r²SCAN", "program": "The DFT code for the forces and stresses, with our own scripts for the phonons and their sums", "known_error": "In our test of r²SCAN on 24 metals, mostly elements, the mean coefficient near 300 K was typically 10% from the measured one, and nine in ten were within 27%, while along an axis r²SCAN and PBEsol differed by up to 7 × 10⁻⁶/K in seven metals, and by 17 in a layered one."}, "notes": ["The phonons are frozen waves at 3 special wavevectors, in supercells of up to 30 atoms, with the crystal pulled and pushed by up to 0.8%.", "The modes and the stiffness are kept as at 0 K, so above 300 K a real crystal's coefficient usually rises further than these do.", "The full quasi-harmonic approximation, which lets the crystal soften as it swells and here, as a simplification, takes each frequency as a straight line in the strain, is no surer than the first order.", "The listed modes are at the volume of 0 K, and their Grüneisen parameters are for pressure from all sides. A single mode's is less sure than a group's, above all at a low frequency.", "In a metal the axes are much less sure than their mean.", "Left out are defects, melting and other changes of phase, and any anharmonicity beyond the modes' shift with strain.", "A mean coefficient is over the directions, and at one temperature unless a range is named. The bulk moduli are Reuss's bound. Those at 0 and 300 K are the static lattice's at those temperatures' volumes, so they have only the softening that comes from swelling. The modes are grouped by frequency, and their Grüneisen parameters are weighted by heat capacity. Those, the thermal pressures and any compliances are at the volume of 0 K with zero-point motion, and the mean coefficient is the thermal pressure over three times the modulus there.", "Wavevectors q are in the reciprocal axes of the conventional cell."], "caution": "Some of these results are doubtful; see the notes after them.", "structure": {"cell": {"a": 3.213, "c": 55.348}, "sites": [["Al", "6c", 0, 0, 0.0627], ["Al", "6c", 0, 0, 0.1501], ["Al", "6c", 0, 0, 0.2252], ["Al", "6c", 0, 0, 0.3158], ["C", "3a", 0, 0, 0], ["C", "6c", 0, 0, 0.1901], ["N", "6c", 0, 0, 0.0958], ["N", "6c", 0, 0, 0.2826]], "relaxed_in": "r²SCAN", "starting_structure": "a measured one from the Crystallography Open Database"}, "values": {"mean_linear_expansion_at_300_K_1e-6_per_K": 4.3, "expansion_by_axis_at_300_K_1e-6_per_K": {"a": 3.5, "b": 3.5, "c": 5.9}, "thermal_pressure_by_axis_at_300_K_MPa_per_K": {"a": 2.0, "b": 2.0, "c": 2.9}, "compliances_at_0_K_per_TPa": {"S11 + S12": 2.25, "S13": -0.39, "S33": 2.63}, "mean_linear_expansion_by_temperature_1e-6_per_K": {"100 K": null, "200 K": 2.7, "300 K": 4.3, "400 K": 5.3, "500 K": 5.9, "700 K": 6.5, "1000 K": 6.9, "1300 K": 7.1}, "mean_linear_expansion_from_300_to_1000_K_1e-6_per_K": 6.2, "fully_quasi_harmonic_expansion_at_300_K_1e-6_per_K": 4.4, "mean_gruneisen_parameter_at_300_K": 0.95, "mean_frequency_by_third_of_the_modes_cm-1": {"lowest": 240, "middle": 473, "highest": 728}, "gruneisen_parameter_by_third_of_the_modes": {"lowest": 0.5, "middle": 1.3, "highest": 1.3}, "part_of_mean_expansion_by_third_of_the_modes_1e-6_per_K": {"lowest": 1.1, "middle": 2.0, "highest": 1.2}, "thermal_pressure_at_300_K_MPa_per_K": 2.3, "zero_point_swelling_percent_of_volume": 0.85, "volume_at_300_K_Å3_per_atom": 11.11, "density_at_300_K_g_per_cm3": 3.07, "static_bulk_modulus_GPa": 184, "bulk_modulus_at_0_K_GPa": 179, "bulk_modulus_at_300_K_GPa": 178, "heat_capacity_at_constant_pressure_at_300_K_J_per_K_mol_atoms": 16.3, "specific_heat_at_300_K_J_per_g_K": 0.796, "electrons_part_of_heat_capacity_J_per_K_mol_atoms": 0.1, "calculated_wavevectors": [{"at": "q = (0, 0, 3/2)", "percent_of_zone": 25.0, "modes_as_cm-1_and_gruneisen_parameter": [[50, 0.1], [50, 0.1], [54, 0.1], [54, 0.1], [98, 0.8], [101, 1.5], [143, 0.1], [143, 0.1], [148, -0.1], [148, -0.1], [209, -0.13], [209, -0.13], [209, -0.05], [209, -0.05], [255, 0.7], [281, 1.42], [285, 0.89], [285, 0.89], [310, 1.47], [310, 1.47], [381, 1.32], [407, 0.76], [503, 1.99], [503, 1.99], [503, 1.99], [503, 1.99], [504, 0.75], [514, 1.91], [514, 1.91], [515, 1.88], [515, 1.88], [542, 2.19], [542, 2.19], [556, 0.73], [626, 1.01], [678, 1.23], [753, 1.0], [795, 0.99], [809, 1.03], [811, 1.34], [811, 1.34], [820, 1.28], [820, 1.28], [849, 0.99], [851, 1.01]]}, {"at": "q = (1/2, 0, 1/2)", "percent_of_zone": 25.0, "modes_as_cm-1_and_gruneisen_parameter": [[188, -0.88], [229, 0.78], [239, 1.18], [250, 1.53], [261, 0.3], [263, 0.43], [271, 0.74], [275, 0.49], [298, 0.6], [303, 0.54], [306, 0.67], [317, 0.66], [319, 0.77], [321, 0.57], [365, 0.48], [390, 0.9], [391, 1.0], [397, 0.75], [456, 0.9], [459, 1.67], [487, 1.45], [493, 1.07], [497, 2.04], [498, 2.01], [516, 1.95], [519, 1.92], [526, 0.86], [528, 1.3], [573, 0.94], [582, 1.98], [590, 1.37], [592, 1.4], [627, 1.17], [629, 1.1], [679, 1.32], [702, 1.41], [709, 1.28], [739, 1.07], [743, 1.1], [748, 1.08], [752, 1.1], [838, 1.33], [843, 1.36], [858, 1.13], [861, 1.14]]}, {"at": "q = (0, 1/2, 1)", "percent_of_zone": 50.0, "modes_as_cm-1_and_gruneisen_parameter": [[188, -0.86], [229, 0.76], [242, 1.32], [247, 1.23], [253, 0.27], [268, 0.81], [281, 0.57], [285, 0.72], [290, 0.67], [294, 0.38], [297, 0.46], [313, 0.56], [314, 0.74], [348, 0.78], [365, 0.48], [372, 0.8], [393, 0.94], [404, 0.92], [456, 0.93], [460, 1.64], [485, 1.44], [494, 1.04], [497, 2.04], [498, 2.01], [516, 1.95], [519, 1.92], [523, 1.06], [530, 1.13], [573, 0.96], [582, 1.98], [587, 1.43], [597, 1.32], [624, 1.15], [630, 1.13], [680, 1.31], [701, 1.42], [709, 1.28], [739, 1.06], [742, 1.1], [749, 1.07], [752, 1.11], [838, 1.33], [843, 1.36], [858, 1.13], [861, 1.14]]}]}, "measured": ["Measured: density 3.05 g/cm³.", "Measured: volume 10.93 Å³/atom (diffraction)."], "ground_state": {"method": "r²SCAN", "program": "dft", "energy_above_hull_meV_per_atom": 116, "magnetic_order": "none"}, "notes_on_the_results": {"notes": ["As a check, a set that samples the zone more coarsely (one special wavevector, in a supercell of 30 atoms) gives a mean coefficient of 4.4 × 10⁻⁶/K and a mean Grüneisen parameter of 0.98, both at 300 K. Along an axis the two sets' coefficients differ by up to 0.8 × 10⁻⁶/K. Both sets were chosen by the learned potentials PET-OMAD and PET-MAD, which give 4.7 and 4.8 × 10⁻⁶/K for the mean coefficient at 300 K, on structures that the potentials relaxed and DFT didn't.", "At 100 K these wavevectors give a mean coefficient of 0.6 × 10⁻⁶/K, which may be far off and isn't counted as a result, since they stand poorly for the lowest modes.", "In the coarser set of wavevectors, the Grüneisen parameters of the groups of modes differ by up to 0.05, and their mean frequencies by up to 17%.", "Modes with a negative Grüneisen parameter cancel 3% of what the rest adds to the mean coefficient. In the coarser set that share is 3%.", "In DFT the crystal has no imaginary mode at the wavevectors that were calculated for these numbers, near the volume that zero-point motion gives it. The electrons are smeared by 0.25 eV, which can hide an instability that comes from states near the Fermi level. The crystal is stable throughout the zone in the learned potentials PET-OMAD, PET-MAD and PET-OMat, on structures that the potentials relaxed and DFT didn't.", "A separate calculation of its harmonic spectrum, by frozen waves, found no imaginary mode at its own wavevectors."]}, "run_times": {"this_property": ["The learned potential PET-OMAD, relaxation, and quasi-harmonic phonons in supercells (15-atom unit cell): 6.9 min on 4 vCPUs (AMD EPYC).", "The learned potential PET-MAD, relaxation, and quasi-harmonic phonons in supercells (15-atom unit cell): 3.4 min on 16 vCPUs (AMD EPYC).", "The learned potential PET-OMat, relaxation, and quasi-harmonic phonons in supercells (15-atom unit cell): 6.8 min on 4 vCPUs (AMD EPYC).", "r²SCAN single point, 24 runs (15 atoms, 289 k-points): 8 to 12 s each on 4 vCPUs (AMD EPYC), summing to 3.9 min.", "r²SCAN single point, 160 runs (30 atoms): from 12 s (84 k-points) to 33 s (100 k-points) on 16 vCPUs, summing to 42 min.", "Together these used 13 vCPU-hours."]}}